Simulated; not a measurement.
{"series": "Responses to fields and strains: GaN with n Li on cation sites and 2n Si on cation sites, in a cell of 48 formula units, stress-free", "what_changes": "the number n", "about": "These values are gathered from the members' own records, and the series may have further members that aren't given here. A pair of members is compared in the methods that have both. The methods disagree on it if two put it in opposite orders, each by more than any stated margin, and it's otherwise too close to tell if one is within that margin. Signs are counted likewise. A percentage is null where the mean size is within the margin. Agreement between methods doesn't show that they're right.", "quantities": [{"quantity": "the wurtzite phase's static permittivity along c", "methods_and_checks": ["DFT, for one domain at 0 K, from structures that the learned potential PET-MAD proposed. Each functional has its own relaxations. Against measurements, the static permittivity of stress-free cells in r²SCAN+rVV10 had errors of +0 to +1% (2 values) in GaN."], "members": [{"member": "n = 0 (Ga48N48)", "r²SCAN+rVV10": 10.54, "r²SCAN": 10.63, "PBEsol": 11.19, "LDA": 10.7, "HSE06": 10.28}, {"member": "n = 1 (Ga45Si2LiN48)", "r²SCAN+rVV10": 10.62, "r²SCAN": 10.72, "PBEsol": 11.28, "LDA": 10.81, "HSE06": 10.38}, {"member": "n = 2 (Ga42Si4Li2N48)", "r²SCAN+rVV10": 10.54, "r²SCAN": 10.63, "PBEsol": 11.2, "LDA": 10.74, "HSE06": 10.32}, {"member": "n = 4 (Ga36Si8Li4N48)", "r²SCAN+rVV10": 10.31, "r²SCAN": 10.39, "PBEsol": 10.95, "LDA": 10.54, "HSE06": 10.11}, {"member": "n = 6 (Ga30Si12Li6N48)", "r²SCAN+rVV10": 10.48, "r²SCAN": 10.56, "PBEsol": 11.19, "LDA": 10.8, "HSE06": 10.32}], "agreement": {"margin": 0.05, "all methods": {"on_each_member's_sign": {"agree": 5, "disagree": 0}, "on_each_pair's_order": {"agree": 6, "disagree": 2, "too_close_to_tell": 2}}, "r²SCAN against r²SCAN+rVV10": {"on_each_member's_sign": {"agree": 5, "disagree": 0}, "on_each_pair's_order": {"agree": 9, "disagree": 0, "too_close_to_tell": 1}, "mean_difference": 0.088, "mean_absolute_difference_as_percent_of_the_mean_size": 0.8, "mean_absolute_difference_in_changes_between_members_as_percent_of_their_mean_size": 7.4}, "PBEsol against r²SCAN+rVV10": {"on_each_member's_sign": {"agree": 5, "disagree": 0}, "on_each_pair's_order": {"agree": 7, "disagree": 0, "too_close_to_tell": 3}, "mean_difference": 0.664, "mean_absolute_difference_as_percent_of_the_mean_size": 6.3, "mean_absolute_difference_in_changes_between_members_as_percent_of_their_mean_size": 22.1}, "LDA against r²SCAN+rVV10": {"on_each_member's_sign": {"agree": 5, "disagree": 0}, "on_each_pair's_order": {"agree": 6, "disagree": 2, "too_close_to_tell": 2}, "mean_difference": 0.22, "mean_absolute_difference_as_percent_of_the_mean_size": 2.1, "mean_absolute_difference_in_changes_between_members_as_percent_of_their_mean_size": 52.9}, "HSE06 against r²SCAN+rVV10": {"on_each_member's_sign": {"agree": 5, "disagree": 0}, "on_each_pair's_order": {"agree": 7, "disagree": 0, "too_close_to_tell": 3}, "mean_difference": -0.216, "mean_absolute_difference_as_percent_of_the_mean_size": 2.1, "mean_absolute_difference_in_changes_between_members_as_percent_of_their_mean_size": 35.3}}}, {"quantity": "the wurtzite phase's e33, in C/m²", "methods_and_checks": ["DFT, for one domain at 0 K, from structures that the learned potential PET-MAD proposed. Each functional has its own relaxations. This quantity wasn't checked against measurements in GaN."], "members": [{"member": "n = 0 (Ga48N48)", "r²SCAN+rVV10": 0.79, "r²SCAN": 0.73, "PBEsol": 0.75, "LDA": 0.81, "HSE06": 0.77}, {"member": "n = 1 (Ga45Si2LiN48)", "r²SCAN+rVV10": 0.8, "r²SCAN": 0.74, "PBEsol": 0.76, "LDA": 0.83, "HSE06": 0.78}, {"member": "n = 2 (Ga42Si4Li2N48)", "r²SCAN+rVV10": 0.8, "r²SCAN": 0.74, "PBEsol": 0.77, "LDA": 0.83, "HSE06": 0.79}, {"member": "n = 4 (Ga36Si8Li4N48)", "r²SCAN+rVV10": 0.8, "r²SCAN": 0.73, "PBEsol": 0.78, "LDA": 0.85, "HSE06": 0.77}, {"member": "n = 6 (Ga30Si12Li6N48)", "r²SCAN+rVV10": 0.78, "r²SCAN": 0.71, "PBEsol": 0.79, "LDA": 0.86, "HSE06": 0.75}], "agreement": {"margin": 0.015, "all methods": {"on_each_member's_sign": {"agree": 5, "disagree": 0}, "on_each_pair's_order": {"agree": 0, "disagree": 4, "too_close_to_tell": 6}}, "r²SCAN against r²SCAN+rVV10": {"on_each_member's_sign": {"agree": 5, "disagree": 0}, "on_each_pair's_order": {"agree": 3, "disagree": 0, "too_close_to_tell": 7}, "mean_difference": -0.064, "mean_absolute_difference_as_percent_of_the_mean_size": 8.1, "mean_absolute_difference_in_changes_between_members_as_percent_of_their_mean_size": null}, "PBEsol against r²SCAN+rVV10": {"on_each_member's_sign": {"agree": 5, "disagree": 0}, "on_each_pair's_order": {"agree": 0, "disagree": 2, "too_close_to_tell": 8}, "mean_difference": -0.024, "mean_absolute_difference_as_percent_of_the_mean_size": 3.5, "mean_absolute_difference_in_changes_between_members_as_percent_of_their_mean_size": null}, "LDA against r²SCAN+rVV10": {"on_each_member's_sign": {"agree": 5, "disagree": 0}, "on_each_pair's_order": {"agree": 0, "disagree": 2, "too_close_to_tell": 8}, "mean_difference": 0.042, "mean_absolute_difference_as_percent_of_the_mean_size": 5.3, "mean_absolute_difference_in_changes_between_members_as_percent_of_their_mean_size": null}, "HSE06 against r²SCAN+rVV10": {"on_each_member's_sign": {"agree": 5, "disagree": 0}, "on_each_pair's_order": {"agree": 3, "disagree": 0, "too_close_to_tell": 7}, "mean_difference": -0.022, "mean_absolute_difference_as_percent_of_the_mean_size": 2.8, "mean_absolute_difference_in_changes_between_members_as_percent_of_their_mean_size": null}}}, {"quantity": "the wurtzite phase's d33 with its plane clamped, in pm/V", "methods_and_checks": ["DFT, for one domain at 0 K, from structures that the learned potential PET-MAD proposed. Each functional has its own relaxations. This quantity wasn't checked against measurements in GaN."], "members": [{"member": "n = 0 (Ga48N48)", "r²SCAN+rVV10": 1.96, "r²SCAN": 1.82, "PBEsol": 1.96, "LDA": 1.98, "HSE06": 1.92}, {"member": "n = 1 (Ga45Si2LiN48)", "r²SCAN+rVV10": 2.02, "r²SCAN": 1.88, "PBEsol": 2.04, "LDA": 2.07, "HSE06": 1.98}, {"member": "n = 2 (Ga42Si4Li2N48)", "r²SCAN+rVV10": 2.03, "r²SCAN": 1.9, "PBEsol": 2.07, "LDA": 2.09, "HSE06": 2.01}, {"member": "n = 4 (Ga36Si8Li4N48)", "r²SCAN+rVV10": 2.08, "r²SCAN": 1.93, "PBEsol": 2.16, "LDA": 2.19, "HSE06": 2.02}, {"member": "n = 6 (Ga30Si12Li6N48)", "r²SCAN+rVV10": 2.06, "r²SCAN": 1.9, "PBEsol": 2.26, "LDA": 2.3, "HSE06": 2.02}], "agreement": {"margin": 0.05, "all methods": {"on_each_member's_sign": {"agree": 5, "disagree": 0}, "on_each_pair's_order": {"agree": 4, "disagree": 0, "too_close_to_tell": 6}}, "r²SCAN against r²SCAN+rVV10": {"on_each_member's_sign": {"agree": 5, "disagree": 0}, "on_each_pair's_order": {"agree": 4, "disagree": 0, "too_close_to_tell": 6}, "mean_difference": -0.144, "mean_absolute_difference_as_percent_of_the_mean_size": 7.1, "mean_absolute_difference_in_changes_between_members_as_percent_of_their_mean_size": 25.0}, "PBEsol against r²SCAN+rVV10": {"on_each_member's_sign": {"agree": 5, "disagree": 0}, "on_each_pair's_order": {"agree": 5, "disagree": 0, "too_close_to_tell": 5}, "mean_difference": 0.068, "mean_absolute_difference_as_percent_of_the_mean_size": 3.3, "mean_absolute_difference_in_changes_between_members_as_percent_of_their_mean_size": 164.3}, "LDA against r²SCAN+rVV10": {"on_each_member's_sign": {"agree": 5, "disagree": 0}, "on_each_pair's_order": {"agree": 5, "disagree": 0, "too_close_to_tell": 5}, "mean_difference": 0.096, "mean_absolute_difference_as_percent_of_the_mean_size": 4.7, "mean_absolute_difference_in_changes_between_members_as_percent_of_their_mean_size": 178.6}, "HSE06 against r²SCAN+rVV10": {"on_each_member's_sign": {"agree": 5, "disagree": 0}, "on_each_pair's_order": {"agree": 4, "disagree": 0, "too_close_to_tell": 6}, "mean_difference": -0.04, "mean_absolute_difference_as_percent_of_the_mean_size": 2.0, "mean_absolute_difference_in_changes_between_members_as_percent_of_their_mean_size": 28.6}}}, {"quantity": "the wurtzite phase's thickness coupling kt², in %", "methods_and_checks": ["DFT, for one domain at 0 K, from structures that the learned potential PET-MAD proposed. Each functional has its own relaxations. This quantity wasn't checked against measurements in GaN."], "members": [{"member": "n = 0 (Ga48N48)", "r²SCAN+rVV10": 1.6, "r²SCAN": 1.4, "PBEsol": 1.5, "LDA": 1.7, "HSE06": 1.6}, {"member": "n = 1 (Ga45Si2LiN48)", "r²SCAN+rVV10": 1.7, "r²SCAN": 1.4, "PBEsol": 1.5, "LDA": 1.8, "HSE06": 1.6}, {"member": "n = 2 (Ga42Si4Li2N48)", "r²SCAN+rVV10": 1.7, "r²SCAN": 1.5, "PBEsol": 1.6, "LDA": 1.8, "HSE06": 1.7}, {"member": "n = 4 (Ga36Si8Li4N48)", "r²SCAN+rVV10": 1.8, "r²SCAN": 1.5, "PBEsol": 1.7, "LDA": 2.0, "HSE06": 1.7}, {"member": "n = 6 (Ga30Si12Li6N48)", "r²SCAN+rVV10": 1.7, "r²SCAN": 1.4, "PBEsol": 1.8, "LDA": 2.0, "HSE06": 1.6}], "agreement": {"margin": 0.15, "all methods": {"on_each_member's_sign": {"agree": 5, "disagree": 0}, "on_each_pair's_order": {"agree": 0, "disagree": 0, "too_close_to_tell": 10}}, "r²SCAN against r²SCAN+rVV10": {"on_each_member's_sign": {"agree": 5, "disagree": 0}, "on_each_pair's_order": {"agree": 0, "disagree": 0, "too_close_to_tell": 10}, "mean_difference": -0.26, "mean_absolute_difference_as_percent_of_the_mean_size": 15.3, "mean_absolute_difference_in_changes_between_members_as_percent_of_their_mean_size": null}, "PBEsol against r²SCAN+rVV10": {"on_each_member's_sign": {"agree": 5, "disagree": 0}, "on_each_pair's_order": {"agree": 1, "disagree": 0, "too_close_to_tell": 9}, "mean_difference": -0.08, "mean_absolute_difference_as_percent_of_the_mean_size": 7.1, "mean_absolute_difference_in_changes_between_members_as_percent_of_their_mean_size": null}, "LDA against r²SCAN+rVV10": {"on_each_member's_sign": {"agree": 5, "disagree": 0}, "on_each_pair's_order": {"agree": 1, "disagree": 0, "too_close_to_tell": 9}, "mean_difference": 0.16, "mean_absolute_difference_as_percent_of_the_mean_size": 9.4, "mean_absolute_difference_in_changes_between_members_as_percent_of_their_mean_size": null}, "HSE06 against r²SCAN+rVV10": {"on_each_member's_sign": {"agree": 5, "disagree": 0}, "on_each_pair's_order": {"agree": 0, "disagree": 0, "too_close_to_tell": 10}, "mean_difference": -0.06, "mean_absolute_difference_as_percent_of_the_mean_size": 3.5, "mean_absolute_difference_in_changes_between_members_as_percent_of_their_mean_size": null}}}, {"quantity": "the wurtzite phase's C33, in GPa", "methods_and_checks": ["DFT, for one domain at 0 K, from structures that the learned potential PET-MAD proposed. Each functional has its own relaxations. Against measurements, the stiffness of stress-free cells in r²SCAN+rVV10 had errors of −2 to +5% (5 values) in GaN."], "members": [{"member": "n = 0 (Ga48N48)", "r²SCAN+rVV10": 404.0, "r²SCAN": 399.0, "PBEsol": 382.0, "LDA": 409.0, "HSE06": 401.0}, {"member": "n = 1 (Ga45Si2LiN48)", "r²SCAN+rVV10": 397.0, "r²SCAN": 392.0, "PBEsol": 374.0, "LDA": 401.0, "HSE06": 394.0}, {"member": "n = 2 (Ga42Si4Li2N48)", "r²SCAN+rVV10": 395.0, "r²SCAN": 391.0, "PBEsol": 373.0, "LDA": 399.0, "HSE06": 392.0}, {"member": "n = 4 (Ga36Si8Li4N48)", "r²SCAN+rVV10": 385.0, "r²SCAN": 380.0, "PBEsol": 362.0, "LDA": 387.0, "HSE06": 382.0}, {"member": "n = 6 (Ga30Si12Li6N48)", "r²SCAN+rVV10": 376.0, "r²SCAN": 371.0, "PBEsol": 352.0, "LDA": 375.0, "HSE06": 372.0}], "agreement": {"margin": 1.5, "all methods": {"on_each_member's_sign": {"agree": 5, "disagree": 0}, "on_each_pair's_order": {"agree": 9, "disagree": 0, "too_close_to_tell": 1}}, "r²SCAN against r²SCAN+rVV10": {"on_each_member's_sign": {"agree": 5, "disagree": 0}, "on_each_pair's_order": {"agree": 9, "disagree": 0, "too_close_to_tell": 1}, "mean_difference": -4.8, "mean_absolute_difference_as_percent_of_the_mean_size": 1.2, "mean_absolute_difference_in_changes_between_members_as_percent_of_their_mean_size": 2.9}, "PBEsol against r²SCAN+rVV10": {"on_each_member's_sign": {"agree": 5, "disagree": 0}, "on_each_pair's_order": {"agree": 9, "disagree": 0, "too_close_to_tell": 1}, "mean_difference": -22.8, "mean_absolute_difference_as_percent_of_the_mean_size": 5.8, "mean_absolute_difference_in_changes_between_members_as_percent_of_their_mean_size": 7.4}, "LDA against r²SCAN+rVV10": {"on_each_member's_sign": {"agree": 5, "disagree": 0}, "on_each_pair's_order": {"agree": 10, "disagree": 0}, "mean_difference": 2.8, "mean_absolute_difference_as_percent_of_the_mean_size": 0.8, "mean_absolute_difference_in_changes_between_members_as_percent_of_their_mean_size": 20.6}, "HSE06 against r²SCAN+rVV10": {"on_each_member's_sign": {"agree": 5, "disagree": 0}, "on_each_pair's_order": {"agree": 10, "disagree": 0}, "mean_difference": -3.2, "mean_absolute_difference_as_percent_of_the_mean_size": 0.8, "mean_absolute_difference_in_changes_between_members_as_percent_of_their_mean_size": 2.9}}}]}